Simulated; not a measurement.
{"series": "CH2CHCHCH2O* → CH2CHCHCH2* + O*, on the clean faces of conductors", "what_changes": "the face", "about": "These values are gathered from the members' own records, and the series may have further members that aren't given here. A pair of members is compared in the methods that have both. The methods disagree on it if two put it in opposite orders, each by more than any stated margin, and it's otherwise too close to tell if one is within that margin. Signs are counted likewise. A percentage is null where the mean size is within the margin. Agreement between methods doesn't show that they're right.", "quantities": [{"quantity": "the reaction's energy, in eV", "methods_and_checks": ["Plane-wave PAW DFT. rev-vdW-DF2 made the structures and vibrations, from starts that learned potentials proposed, and r²SCAN+rVV10, optB88-vdW and RPBE are single points on those structures. optB88-vdW is close kin to rev-vdW-DF2, so their agreement shows little, and RPBE has no dispersion, so it binds large fragments too weakly. A star marks what is adsorbed. Each fragment is alone in its cell on a clean face, where a film that grows is crowded and rough. Energies are electronic, with no zero-point energy unless they say so. Against 9 binding energies of H, O and small molecules on Ru, Rh and Ir, derived from measurements, the mean absolute error was 0.33 eV (29% of the mean size) in rev-vdW-DF2, 0.49 (43%) in r²SCAN+rVV10, 0.33 (29%) in optB88-vdW and 0.29 (25%) in RPBE. In rev-vdW-DF2, all of them were too strong. RPBE's error is mostly that of NH₃ and two alkanes, which it binds too weakly or not at all. In rev-vdW-DF2, 7 differences between them of over 0.2 eV (0.61 on average) were 25% off, and 100% had the right sign. So rev-vdW-DF2 missed our pass mark (0.2 eV and 25%, with differences under 50% off and 85% right in sign). Trends between faces are barely tested. No measured case had a halogen, a precursor or a large ligand, or was on Mo or a compound."], "members": [{"member": "Ir(211)", "rev-vdW-DF2": -0.8, "r²SCAN+rVV10": -0.86, "optB88-vdW": -0.79, "RPBE": -0.79}, {"member": "Rh(111)", "rev-vdW-DF2": -0.59, "r²SCAN+rVV10": -0.66, "optB88-vdW": -0.59, "RPBE": -0.62}, {"member": "Rh(211)", "rev-vdW-DF2": -0.79, "r²SCAN+rVV10": -0.82, "optB88-vdW": -0.77, "RPBE": -0.88}, {"member": "Ru(0001)", "rev-vdW-DF2": -1.0, "r²SCAN+rVV10": -1.16, "optB88-vdW": -0.89, "RPBE": -0.84}, {"member": "Ru(10-11)", "rev-vdW-DF2": -0.82, "r²SCAN+rVV10": -0.89, "optB88-vdW": -0.76, "RPBE": -0.81}, {"member": "Ru(10-15)", "rev-vdW-DF2": -1.21, "r²SCAN+rVV10": -1.34, "optB88-vdW": -1.17, "RPBE": -1.12}], "agreement": {"margin": 0.05, "all methods but RPBE": {"on_each_member's_sign": {"agree": 6, "disagree": 0}, "on_each_pair's_order": {"agree": 12, "disagree": 0, "too_close_to_tell": 3}}, "all methods": {"on_each_member's_sign": {"agree": 6, "disagree": 0}, "on_each_pair's_order": {"agree": 9, "disagree": 1, "too_close_to_tell": 5}}, "r²SCAN+rVV10 against rev-vdW-DF2": {"on_each_member's_sign": {"agree": 6, "disagree": 0}, "on_each_pair's_order": {"agree": 12, "disagree": 0, "too_close_to_tell": 3}, "mean_difference": -0.0867, "mean_absolute_difference_as_percent_of_the_mean_size": 10.0, "mean_absolute_difference_in_changes_between_members_as_percent_of_their_mean_size": 22.9}, "optB88-vdW against rev-vdW-DF2": {"on_each_member's_sign": {"agree": 6, "disagree": 0}, "on_each_pair's_order": {"agree": 12, "disagree": 0, "too_close_to_tell": 3}, "mean_difference": 0.04, "mean_absolute_difference_as_percent_of_the_mean_size": 4.6, "mean_absolute_difference_in_changes_between_members_as_percent_of_their_mean_size": 19.2}, "RPBE against rev-vdW-DF2": {"on_each_member's_sign": {"agree": 6, "disagree": 0}, "on_each_pair's_order": {"agree": 9, "disagree": 0, "too_close_to_tell": 6}, "mean_difference": 0.025, "mean_absolute_difference_as_percent_of_the_mean_size": 7.5, "mean_absolute_difference_in_changes_between_members_as_percent_of_their_mean_size": 42.9}}}, {"quantity": "the barrier, as the rise from the reactants to the highest of them, the top and the products, in eV", "methods_and_checks": ["Plane-wave PAW DFT. rev-vdW-DF2 made the structures and vibrations, from starts that learned potentials proposed, and r²SCAN+rVV10, optB88-vdW and RPBE are single points on those structures. optB88-vdW is close kin to rev-vdW-DF2, so their agreement shows little, and RPBE has no dispersion, so it binds large fragments too weakly. A star marks what is adsorbed. Each fragment is alone in its cell on a clean face, where a film that grows is crowded and rough. Energies are electronic, with no zero-point energy unless they say so. Against 15 barriers of small molecules on Ru, Rh, Ir and NiAl, derived from measurements (three are those of functionals that match molecular beams, one of them RPBE), the mean absolute error was 0.41 eV (46% of the mean size) in rev-vdW-DF2, 0.50 (55%) in r²SCAN+rVV10, 0.35 (39%) in optB88-vdW and 0.16 (18%) in RPBE. On average rev-vdW-DF2 put the 7 from the gas 0.56 eV (77%) too low, the 5 splittings on the surface 0.29 eV (31%) too low and the 3 recombinations 0.28 eV (22%) too high. In rev-vdW-DF2, 29 differences between them of over 0.2 eV (0.87 on average) were 58% off, and 86% had the right sign. So rev-vdW-DF2 missed our pass mark (0.2 eV and 25%, with differences under 50% off and 85% right in sign). RPBE met it. Trends between faces are barely tested. No measured case had a halogen, a precursor or a large ligand, or was on Mo or a silicide."], "members": [{"member": "Ir(211)", "rev-vdW-DF2": 1.17, "r²SCAN+rVV10": 1.27, "optB88-vdW": 1.14, "RPBE": 1.1}, {"member": "Rh(111)", "rev-vdW-DF2": 0.7, "r²SCAN+rVV10": 0.8, "optB88-vdW": 0.67, "RPBE": 0.71}, {"member": "Rh(211)", "rev-vdW-DF2": 0.78, "r²SCAN+rVV10": 0.86, "optB88-vdW": 0.76, "RPBE": 0.77}, {"member": "Ru(0001)", "rev-vdW-DF2": 0.67, "r²SCAN+rVV10": 0.75, "optB88-vdW": 0.66, "RPBE": 0.7}, {"member": "Ru(10-11)", "rev-vdW-DF2": 0.74, "r²SCAN+rVV10": 0.82, "optB88-vdW": 0.74, "RPBE": 0.75}, {"member": "Ru(10-15)", "rev-vdW-DF2": 0.82, "r²SCAN+rVV10": 0.91, "optB88-vdW": 0.79, "RPBE": 0.78}], "agreement": {"margin": 0.05, "all methods but RPBE": {"on_each_member's_sign": {"agree": 6, "disagree": 0}, "on_each_pair's_order": {"agree": 10, "disagree": 0, "too_close_to_tell": 5}}, "all methods": {"on_each_member's_sign": {"agree": 6, "disagree": 0}, "on_each_pair's_order": {"agree": 9, "disagree": 0, "too_close_to_tell": 6}}, "r²SCAN+rVV10 against rev-vdW-DF2": {"on_each_member's_sign": {"agree": 6, "disagree": 0}, "on_each_pair's_order": {"agree": 11, "disagree": 0, "too_close_to_tell": 4}, "mean_difference": 0.0883, "mean_absolute_difference_as_percent_of_the_mean_size": 10.9, "mean_absolute_difference_in_changes_between_members_as_percent_of_their_mean_size": 5.9}, "optB88-vdW against rev-vdW-DF2": {"on_each_member's_sign": {"agree": 6, "disagree": 0}, "on_each_pair's_order": {"agree": 10, "disagree": 0, "too_close_to_tell": 5}, "mean_difference": -0.02, "mean_absolute_difference_as_percent_of_the_mean_size": 2.5, "mean_absolute_difference_in_changes_between_members_as_percent_of_their_mean_size": 7.6}, "RPBE against rev-vdW-DF2": {"on_each_member's_sign": {"agree": 6, "disagree": 0}, "on_each_pair's_order": {"agree": 9, "disagree": 0, "too_close_to_tell": 6}, "mean_difference": -0.0117, "mean_absolute_difference_as_percent_of_the_mean_size": 3.5, "mean_absolute_difference_in_changes_between_members_as_percent_of_their_mean_size": 23.1}}}]}